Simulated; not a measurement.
{"formula": "BaRu2Sn2B", "space_group": "P4/mmm", "property": "Mössbauer parameters", "of": {"nucleus": "99Ru"}, "method": {"name": "r²SCAN", "program": "dft", "known_error": "In our tests its isomer shifts missed 11 measured ones by 0.06 mm/s on average, of a range of 1.9."}, "notes": ["The parameters are for atoms at rest. Velocities are for the γ ray of 89.4 keV. The coupling is eQVzz, for the excited level's tabulated quadrupole moment Q of +231 mb (Stone, IAEA, INDC(NDS)-0833, 2021).", "The isomer shift is against Ru metal, from the density at the nucleus by a straight line that is fitted to the measured shifts of 11 sites. Four of those are complex ions, which we calculated in salts of our own choice. We haven't compared this nucleus's calculated couplings with measured ones.", "Spin–orbit coupling is left out, which can move the gradients at and beside Sn. In our tests it moved some heavy elements' by next to nothing, and Bi's in Bi₂Se₃ by over half.", "Where the asymmetry is near 1, the signs and Vzz's axis say little."], "values": {"sites": {"Ru": {"isomer_shift_mm_per_s": -0.49, "quadrupole_coupling_mm_per_s": 0.31, "Vzz_1e21_V_per_m2": 3.96, "asymmetry": 0.86, "Vzz_axis": "at right angles to c"}}}, "structure": {"cell": {"a": 4.29, "c": 6.687}, "sites": [["Ba", "1a", 0, 0, 0], ["Ru", "2e", 0, 0.5, 0.5], ["Sn", "2h", 0.5, 0.5, 0.2553], ["B", "1b", 0, 0, 0.5]], "relaxed_in": "r²SCAN", "starting_structure": "a calculated one from the Alexandria database"}, "ground_state": {"method": "r²SCAN", "program": "dft", "energy_above_hull_meV_per_atom": 86, "magnetic_order": "none"}, "notes_on_the_results": {"notes": ["By Löwdin's projections, Ru's d orbitals hold 7.43 electrons, and dxy + dx²−y² − (dxz + dyz)/2 − dz² is +0.03, with z along the axis of Vzz. These counts move charge from anions to cations, so they compare only between sites with like neighbours, and to about 0.03 electron. A positive imbalance makes Vzz more positive, but uneven p orbitals, which aren't counted, often outweigh it."]}, "run_times": {"this_property": ["r²SCAN single point with electric field gradients (6 atoms, 3,136 k-points): 12 s on 16 vCPUs (Intel Xeon).", "r²SCAN single point with electric field gradients (6 atoms, 1,536 k-points): 36 s on 4 vCPUs (Intel Xeon).", "r²SCAN single point (6 atoms, 720 k-points): 23 s on 4 vCPUs (Intel Xeon).", "Together these used 7.1 vCPU-minutes."]}}